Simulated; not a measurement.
{"formula": "RbKZnH4", "space_group": "Cmcm", "property": "spin–orbit splittings at the band edges", "method": {"name": "r²SCAN with spin–orbit coupling", "program": "dft", "known_error": "In our tests on 11 semiconductors with no atom heavier than tellurium, r²SCAN's split-off energies were typically 5% under the measured ones (in Carrier and Wei, arXiv:cond-mat/0403409), while its gaps are usually too narrow, and its spin splittings have had only one test against measurement (Sakano et al., arXiv:1205.3005)."}, "notes": ["The bands, and so the gap, were made self-consistent with spin–orbit coupling, with no atom moved.", "The crystal has an inversion, which with time reversal keeps every level twofold, so no band's spins are split.", "Coordinates of k are in the reciprocal axes of the conventional cell.", "The remaining notes are on the crystal's structure and ground state.", "The gap in r²SCAN is typically 20 to 30% too narrow, by our tests."], "structure": {"cell": {"a": 5.899, "b": 10.38, "c": 8.348}, "sites": [["Rb", "4c", 0, 0.3104, 0.25], ["K", "4a", 0, 0, 0], ["Zn", "4c", 0, 0.6524, 0.25], ["H", "8f", 0, 0.2542, 0.5918], ["H", "8g", 0.2279, 0.5601, 0.25]], "relaxed_in": "r²SCAN", "starting_structure": "a calculated one from the Alexandria database"}, "values": {"r²SCAN_gap_without_the_coupling_eV": 3.68, "r²SCAN_gap_with_the_coupling_eV": 3.68, "valence_top_at": "Γ", "conduction_bottom_at": "zone-boundary point k = (0, 1, 0)", "valence_spin_splitting_meV": 0, "valence_spin_splitting_coefficient_α_eV_Å": 0, "conduction_spin_splitting_meV": 0, "conduction_spin_splitting_coefficient_α_eV_Å": 0}, "ground_state": {"method": "r²SCAN", "program": "dft", "energy_above_hull_meV_per_atom": 28, "magnetic_order": "none"}, "notes_on_the_results": {"notes": ["Without the coupling, neither edge is a threefold level that lies clear of the other bands, so no split-off energy is given."]}, "run_times": {"this_property": ["r²SCAN+SOC single point with band energies (14 atoms, 48 k-points, with a search for the band edges over many further k-points): 10 s on 16 vCPUs (Intel Xeon)."]}}